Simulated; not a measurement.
{"formula": "Hf2N2Se", "space_group": "P6_3/mmc", "property": "lattice thermal conductivity", "of": {"temperature_K": 300}, "method": {"name": "the phonons' Boltzmann equation with three-phonon, four-phonon and isotope scattering, and wave-like tunnelling between branches, on forces from r²SCAN", "program": "Our DFT code, phono3py 4.13 and FourPhonon 1.3, with our own scripts for the force constants", "known_error": "In our test of r²SCAN near 300 K on 44 crystals that are bonded in three dimensions, it lay typically 13% above single crystals' measured values and 50% above polycrystals', and one in ten was off by a factor of 2."}, "notes": ["The conductivity is a mean over directions, for the perfect lattice as it is at 0 K, whether or not that survives to this temperature.", "The force constants were fitted to the forces in 68 randomly displaced supercells, with Born charges found by perturbation theory in our DFT code with r²SCAN.", "The strongest bonds set the cubic forces' share, which says little of a loosely held atom.", "The carriers' medians are weighted by the heat that each mode carries, and that of the free path needn't be the product of the other two. These medians follow whichever modes still carry the heat, so more scattering can raise them.", "The carriers' speed along a direction is only its part that way, and the figures that name no direction are of the mean.", "Branches are counted from the lowest at each wavevector.", "The phonons' mesh has 1,125 wavevectors, and a listed mode's share of the heat is that of all its equivalent wavevectors together. The modes nearest Γ also stand for the longer waves that the mesh misses, so their shares, and those of the lowest frequencies, depend on the mesh.", "Tunnelling between branches is in the conductivity, and is left out of the shares of the heat and of the medians.", "The grains' walls are taken to scatter every phonon. The values by axis within one grain include tunnelling.", "The crystal is taken as perfectly ordered, and any mixing of its elements on one kind of site, as in a solid solution, would usually lower the conductivity, and greatly if their masses differ widely.", "Wavevectors q are in the reciprocal axes of the conventional cell.", "The values leave out spin–orbit coupling."], "caution": "Some of these results are doubtful; see the notes after them.", "structure": {"cell": {"a": 3.616, "c": 13.185}, "sites": [["Hf", "4f", "1/3", "2/3", 0.0981], ["N", "4f", "1/3", "2/3", 0.5659], ["Se", "2b", 0, 0, 0.25]], "relaxed_in": "r²SCAN", "starting_structure": "a calculated one from the Open Quantum Materials Database"}, "values": {"conductivity_W_per_m_K": 17, "conductivity_by_axis_W_per_m_K": {"a": 21, "b": 21, "c": 9.0}, "isotopically_pure_conductivity_W_per_m_K": 19, "conductivity_in_100_nm_grains_W_per_m_K": 11, "conductivity_by_axis_within_one_100_nm_grain_W_per_m_K": {"a": 14, "b": 14, "c": 5.4}, "frequency_below_which_heat_is_carried_in_100_nm_grains_cm-1": {"50%": 111, "90%": 192}, "percent_of_heat_by_the_lowest_three_branches_in_100_nm_grains": 33, "lattice_thermal_diffusivity_mm2_per_s": 7.6, "isochoric_heat_capacity_MJ_per_m3_K": 2.23, "heat_carriers": {"median_free_path_nm": 38, "median_speed_km_per_s": 2.4, "median_lifetime_ps": 18, "percent_of_heat_capacity_that_carries_half_the_heat": 5.0}, "heat_carriers_along_the_best_direction": {"median_speed_km_per_s": 1.7, "median_lifetime_ps": 17, "percent_of_heat_capacity_that_carries_half_the_heat": 3.3}, "heat_carriers_along_the_worst_direction": {"median_speed_km_per_s": 1.8, "median_lifetime_ps": 20, "percent_of_heat_capacity_that_carries_half_the_heat": 1.1}, "frequency_below_which_heat_is_carried_cm-1": {"50%": 97, "90%": 172}, "percent_of_heat_by_frequency_cm-1": {"0 to 25": 4, "25 to 50": 19, "50 to 75": 12, "75 to 100": 18, "100 to 125": 17, "125 to 150": 14, "150 to 175": 7, "175 to 200": 4, "200 to 225": 2, "over 225": 3}, "percent_of_heat_by_branch": {"1": 16, "2": 13, "3": 15, "4": 10, "5": 8, "6": 9, "7 to 30": 30}, "modes_that_carry_the_most_heat": [{"branch": 3, "at": "q = (1/15, 0, 0)", "equivalent_wavevectors": 6, "frequency_cm-1": 37, "speed_km_per_s": 5.1, "lifetime_ps": 95, "percent_of_heat": 4.4}, {"branch": 2, "at": "q = (1/15, 0, 1/5)", "equivalent_wavevectors": 12, "frequency_cm-1": 26, "speed_km_per_s": 2.9, "lifetime_ps": 120, "percent_of_heat": 2.8}, {"branch": 3, "at": "q = (1/15, 0, 1/5)", "equivalent_wavevectors": 12, "frequency_cm-1": 44, "speed_km_per_s": 4.9, "lifetime_ps": 33, "percent_of_heat": 2.2}, {"branch": 1, "at": "q = (1/15, 0, 0)", "equivalent_wavevectors": 6, "frequency_cm-1": 17, "speed_km_per_s": 2.4, "lifetime_ps": 210, "percent_of_heat": 2.1}, {"branch": 3, "at": "q = (0, 0, 1/5)", "equivalent_wavevectors": 2, "frequency_cm-1": 26, "speed_km_per_s": 5.1, "lifetime_ps": 150, "percent_of_heat": 1.6}, {"branch": 1, "at": "q = (1/15, 0, 1/5)", "equivalent_wavevectors": 12, "frequency_cm-1": 22, "speed_km_per_s": 2.5, "lifetime_ps": 61, "percent_of_heat": 1.1}, {"branch": 2, "at": "q = (1/15, 0, 2/5)", "equivalent_wavevectors": 12, "frequency_cm-1": 37, "speed_km_per_s": 2.9, "lifetime_ps": 60, "percent_of_heat": 1.1}, {"branch": 5, "at": "q = (2/15, 1/15, 1/5)", "equivalent_wavevectors": 24, "frequency_cm-1": 95, "speed_km_per_s": 3.9, "lifetime_ps": 16, "percent_of_heat": 1.0}], "heat_capacity_weighted_anharmonic_linewidth_percent_of_frequency": 0.62, "cubic_forces_at_classical_thermal_displacements_percent_of_harmonic": 13, "four_phonon_percent_of_heat_carrying_phonons_scattering": 6, "tunnelling_percent_of_conductivity": 1}, "ground_state": {"method": "r²SCAN", "program": "our DFT code", "energy_above_hull_meV_per_atom": 0, "magnetic_order": "none"}, "notes_on_the_results": {"notes": ["The conductivity would be 7% higher without four-phonon scattering, and 6% lower in the relaxation-time approximation.", "Our own correction for the longest sound waves, which phono3py's mesh samples poorly, gives 7% of the conductivity.", "By the fitted force constants, the lowest optical mode at Γ is 52 cm⁻¹, moving the atoms mostly perpendicular to c, with 94% of its kinetic energy on Hf; and the lowest mode of the waves that double the cell, at A, is 34 cm⁻¹, moving the atoms mostly perpendicular to c, with 82% of its kinetic energy on Hf and 12% on Se. Under 40 cm⁻¹ the fit can be off by tens of cm⁻¹, and can hide a weak instability. A mode can be low because its atoms are heavy, so these shares needn't show which atom is held most loosely.", "A separate calculation of its harmonic spectrum, by frozen waves, found no imaginary mode at its own wavevectors.", "The remaining notes are on the crystal's structure and ground state.", "An estimate puts this formula's other structure higher. It rests on a stored DFT result in VASP's r²SCAN+rVV10, shifted by a fit to the scale of our DFT code's r²SCAN. Only the shift depends on a structure that a learned potential relaxed.", "At its size, the gap in r²SCAN is typically 20 to 40% too narrow, by our tests, and can be under half the real one."]}, "run_times": {"this_property": ["Drawing of randomly displaced supercells: 2 s on 4 vCPUs (Intel Xeon).", "Our DFT code, r²SCAN single point, 58 runs: from 13 s (40 atoms, 15 k-points) to 30 s (50 atoms, 24 k-points) on 16 vCPUs (AMD EPYC), summing to 18 min.", "Our DFT code, r²SCAN single point, 14 runs (30 atoms): from 29 s (18 k-points) to 39 s (20 k-points) on 4 vCPUs (AMD EPYC), summing to 8.2 min.", "Our DFT code, r²SCAN DFPT permittivity and Born charges with their ground state (10 atoms, 128 k-points, further k-points of its own for the field's response): 15 s on 16 vCPUs (AMD EPYC).", "phono3py and FourPhonon, phonon Boltzmann transport with three-phonon scattering and randomly sampled four-phonon processes, after a fit of force constants to given forces (10 atoms, 1,125 three-phonon q-points): 3.1 min on 16 vCPUs (Intel Xeon).", "Together these used 6.3 vCPU-hours."]}}